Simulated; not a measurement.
{"formula": "ScNi4Au", "space_group": "F-43m", "property": "magnetic moments under pressure", "method": {"name": "r²SCAN, from cells of slightly less and more volume with the shape and atoms relaxed, at 0 K", "program": "dft", "known_error": "In our tests of r²SCAN on three strongly magnetic metals, the net moment's fall with pressure was within 12% of the measured one in two of them, but three times too small in YFe₂, and in 29 crystals whose d ln m/d ln V was 1 or more, another meta-GGA found no magnetic order in half, and typically differed by a factor of two in the rest."}, "notes": ["The values leave out spin–orbit coupling."], "caution": "Some of these results are doubtful; see the notes after them.", "values": {"log_moment_slope_with_log_volume": null, "hydrostatic_bulk_modulus_GPa": 176}, "structure": {"cell": {"a": 6.764}, "sites": [["Sc", "4a", 0, 0, 0], ["Ni", "16e", 0.6246, 0.6246, 0.6246], ["Au", "4c", 0.25, 0.25, 0.25]], "relaxed_in": "r²SCAN", "starting_structure": "a calculated one from the Materials Project"}, "ground_state": {"method": "r²SCAN", "program": "dft", "energy_above_hull_meV_per_atom": 0, "magnetic_order": "ferromagnetic", "kind_of_order_is_decided_in_this_method": false}, "notes_on_the_results": {"notes": ["With 2% less and more volume (steps of 0.02 in ln V), and the shape and atoms relaxed, in the same magnetic order, the pressure changes by +3.66 and −3.37 GPa, which is a bulk modulus of 176 GPa.", "The integral of the spin density's size, which is 0.31 μB per atom, changes by −8.63% when squeezed and by +4.55% when stretched. Those make no single slope, as where the spin state changes. The squeezed side alone gives a d ln m/d ln V of 4.31 and the stretched side 2.28, and neither counts as a result.", "The remaining notes are on the crystal's structure and ground state.", "The magnetic order is undecided, since the lowest states are too close to rank with confidence. DFT often gives a metal weak moments that the real one lacks, so this one's may not be real."]}, "run_times": {"this_property": ["r²SCAN relaxation in a fixed cell, 3 runs (6 atoms, 11×11×11 k-mesh, spin-polarised): from 13 s (1 step) to 23 s (3 steps) on 16 vCPUs (AMD EPYC), summing to 53 s."]}}